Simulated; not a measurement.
{"formula": "BaMn2P2", "space_group": "I4/mmm", "property": "sound speeds, the Debye temperature, and rough estimates of the thermal conductivity", "method": {"name": "Christoffel's equation for sound, starting from the crystal as relaxed in revPBE", "program": "dft", "run_in": "revPBE", "by_quantity": ["Debye temperature, longitudinal speed of sound, transverse speed of sound: revPBE, from the elastic constants"], "in_general": "The elastic constants, from strained cells in the ground state's own method, give the speeds and the Debye temperature. Cahill's model gives the conductivity of a glass, and Slack's formula a rough one for the crystal, with no scattering calculated and the anharmonicity guessed from Poisson's ratio. In our test on 51 measured crystals, with r²SCAN's elastic constants, Slack's was typically off by a factor of 2.6, either way. The ground state's own program gives the stresses. Our own scripts fit the elastic constants to them, and apply the published formulas."}, "structure": {"cell": {"a": 4.001, "c": 13.002}, "sites": [["Ba", "2a", 0, 0, 0], ["Mn", "4d", 0, 0.5, 0.25], ["P", "4e", 0, 0, 0.3516]], "relaxed_in": "revPBE", "starting_structure": "a measured one from the Crystallography Open Database"}, "values": {"longitudinal_sound_speed_of_a_polycrystal_in_km/s": 4.43, "shear_sound_speed_of_a_polycrystal_in_km/s": 2.67, "Debye_mean_of_the_sound_speeds_in_km/s": 2.93, "highest_sound_speed_in_any_direction_in_km/s": 4.83, "lowest_sound_speed_in_any_direction_in_km/s": 2.41, "acoustic_impedance_of_a_polycrystal_in_MRayl": 21.9, "Debye_temperature_from_the_elastic_constants_in_K": 318, "least_lattice_thermal_conductivity_at_300_K_by_Cahill's_model_in_W/(m_K)": 0.67, "lattice_thermal_conductivity_at_300_K_by_Slack's_formula_in_W/(m_K)": 11.2}, "notes_on_the_results": {"notes": ["Sound, from the elastic constants by the DFT code's revPBE: in a polycrystal 4.43 km/s lengthwise and 2.67 in shear, from a bulk modulus of 49.9 GPa, a shear modulus of 35.2 GPa and a density of 4.93 g/cm³. Its acoustic impedance is 21.9 MRayl.", "The three waves' speeds in km/s are 4.83, 2.91 and 2.41 along a; 4.11, 2.41 and 2.41 along c. Over all directions they range from 2.41 to 4.83.", "Debye temperature: 318 K, from a mean speed of 2.93 km/s, which is over the single crystal's directions and weights the slowest waves most.", "Cahill's model gives 0.67 W/(m K) at 300 K for the conductivity that its lattice would have as a glass, which is roughly the least that it could have.", "Slack's formula gives 11 W/(m K) at 300 K, for 5 atoms in the primitive cell and a Grüneisen parameter of 1.34, which is only guessed from Poisson's ratio, 0.21. No scattering of phonons was calculated."]}, "run_times": {"this_calculation": ["revPBE relaxation in a fixed cell for the elastic constants, 5 runs (5 atoms, 17×17×17 k-mesh, spin-polarised): from 35 s (1 step) to 9.3 min (4 steps) on 16 vCPUs, summing to 16 min."]}}